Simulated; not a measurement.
{"formula": "ZrGeTe4", "space_group": "Cmc2_1", "property": "an insulator's gap by self-consistent GW, with excitons in the screening", "method": {"name": "QSGW with the vertex, starting from the crystal as relaxed in r²SCAN+rVV10", "program": "VASP 6.6.1; our DFT code", "as_run": ["QSGW with the vertex, by VASP on top of our DFT code's G₀W₀, on the structure that r²SCAN+rVV10 relaxed in our DFT code, without spin–orbit coupling or phonons. Starting from HSE06, the levels and orbitals are iterated in both G and the screening, first plainly and then with the attraction between electrons and holes in the screening."], "by_quantity": ["band gap, least direct gap: QSGW with the vertex"], "in_general": "Quasiparticle self-consistent GW, with a vertex that adds the attraction between electrons and holes to its screening, and so removes most of plain QSGW's excess. A like method missed measured gaps by 0.3 eV on average over 101 crystals (Großmann and colleagues, 2025). Spin–orbit coupling and phonons, which both narrow gaps, are left out. Our DFT code calculates the first step and VASP the further cycles. Our own scripts extrapolate the first step in plane waves and k-points, add the cycles' change, corrected for their coarse mesh, and interpolate onto denser bands."}, "notes": ["QSGW with the vertex, by VASP on top of our DFT code's G₀W₀, on the structure that r²SCAN+rVV10 relaxed in our DFT code, without spin–orbit coupling or phonons. Starting from HSE06, the levels and orbitals are iterated in both G and the screening, first plainly and then with the attraction between electrons and holes in the screening.", "The attraction between electrons and holes makes the electrons screen more strongly, and that is what narrows the gap."], "structure": {"cell": {"a": 4.007, "b": 16.194, "c": 11.078}, "sites": [["Zr", "4a", 0, 0.1529, 0], ["Ge", "4a", 0, 0.2716, 0.1911], ["Te", "4a", 0, 0.1208, 0.7264], ["Te", "4a", 0, 0.2217, 0.4233], ["Te", "4a", 0, 0.3994, 0.6859], ["Te", "4a", 0, 0.4815, 0.4698]], "relaxed_in": "r²SCAN+rVV10", "starting_structure": "a measured one from the Crystallography Open Database"}, "values": {"band_gap_by_QSGW_with_the_vertex_in_eV": 0.79, "least_direct_gap_by_QSGW_with_the_vertex_in_eV": 0.91}, "notes_on_the_results": {"notes": ["Band gap by QSGW with the vertex: 0.79 eV, indirect, from the zone-boundary point k = (0, 1, 0) to the zone-boundary point k = (0, 0, 0.5). The least direct gap is 0.91 eV, at the zone-boundary point k = (0, 1, 0). Here k is in the reciprocal axes of the conventional cell.", "Between the two edge states HSE06 gives a gap of 0.74 eV, one step of GW from it gives 0.88, QSGW gives 0.89 and QSGW with the vertex gives 0.79.", "Spin–orbit coupling narrows r²SCAN's gap by 0.10 eV, which isn't included."], "on_the_method": {"caveats": ["The vertex's step is from 5 k-points, with 42 filled bands and 47 empty ones. The numerical error is about ±0.24 eV, its largest part from the wide broadening with which the cycles were run."], "uncertainty_of_the_calculation": {"band gap": "0.24 eV"}}}, "run_times": {"this_calculation": ["Our DFT code, G₀W₀@HSE06 quasiparticle energies with their ground state, 4 runs (12 atoms): from 77 s (3 k-points, 968 bands, 105 eV screening cutoff) to 2.7 min (20 k-points, 906 bands, 100 eV screening cutoff) on 16 vCPUs, summing to 7.8 min.", "Our DFT code, G₀W₀@HSE06 quasiparticle energies with their ground state (12 atoms, 3 k-points, 906 bands, 100 eV screening cutoff): 90 s on 4 vCPUs (Intel Xeon).", "Our DFT code, G₀W₀@HSE06 quasiparticle energies with their ground state (12 atoms, 3 k-points, 3,512 bands, 260 eV screening cutoff): 4.6 min on 60 vCPUs (AMD EPYC).", "Our DFT code, r²SCAN+rVV10 single point with band energies, 2 runs (12 atoms, 81 k-points): 16 s (bands at 1 k-point) and 18 s (bands at 10 k-points) on 4 vCPUs (AMD EPYC).", "Our DFT code, r²SCAN single point, 2 runs (12 atoms): 9 s (24 k-points) and 18 s (120 k-points) on 4 vCPUs (AMD EPYC).", "Our DFT code, r²SCAN single point with band energies (12 atoms, 81 k-points, bands at 100 k-points): 24 s on 16 vCPUs (AMD EPYC).", "Our DFT code, r²SCAN single point with band energies, 2 runs (12 atoms, 81 k-points): 25 s (bands at 2 k-points) and 30 s (bands at 18 k-points) on 4 vCPUs.", "Our DFT code, r²SCAN+SOC single point with band energies (12 atoms, 81 k-points, with a search for the band edges over many further k-points): 33 s on 16 vCPUs (AMD EPYC)."]}}